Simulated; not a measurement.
{"formula": "Ca2Ir2ZnAl", "space_group": "Ibam", "property": "relaxed structure and formation energy", "method": {"name": "r²SCAN", "program": "our DFT code", "known_error": "On alloys and other crystals with few anions or none in our tests, it missed measured formation enthalpies by 0.05 eV per atom and volumes by 1.5% on average. Its competing phases and elements may have used any of our builds. Put on one zero, their energies agreed within 0.13 meV per atom in nine of ten, but about one magnetic run in fifty ended in another state."}, "notes": ["A learned potential took the relaxation's first steps, and DFT finished it. No distortion of lower symmetry was looked for, except any that an order of spins or orbitals brings, so the crystal may be unstable against one.", "The values with spin–orbit coupling rest on a further run, with no atom moved. All the others leave it out. In our tests on six compounds, our DFT code and VASP differed by 0.01 eV per atom on average in the coupling's effect on the formation energy.", "The hull is built from a list of measured and predicted phases of these elements, in the same method. Most of those were relaxed by a learned potential and then loosely by DFT, which in a few left the potential's cell as it was.", "In our tests the cohesive energies of 22 transition metals missed by 0.4 eV per atom on average, and a compound carries its elements' errors in proportion.", "The states at the Fermi level are averaged over about 0.1 eV.", "The formation energy is relative to fcc Ca, fcc Ir, hcp Zn and fcc Al.", "Our list of phases has no other structure of this formula, so none was compared."], "structure": {"cell": {"a": 5.853, "b": 13.933, "c": 5.877}, "sites": [["Ca", "8j", 0.2423, 0.1725, 0], ["Ir", "8j", 0.2349, 0.397, 0], ["Zn", "4a", 0, 0, 0.25], ["Al", "4b", 0.5, 0, 0.25]], "relaxed_in": "r²SCAN", "before_relaxation": {"source": "a calculated one from the Alexandria database", "space_group": "Ibam", "cell": {"a": 5.898, "b": 14.065, "c": 5.902}, "sites": [["Ca", "8j", 0.2411, 0.1725, 0], ["Ir", "8j", 0.2329, 0.3955, 0], ["Zn", "4a", 0, 0, 0.25], ["Al", "4b", 0.5, 0, 0.25]]}}, "values": {"formation_energy_eV_per_atom": -0.562, "energy_above_hull_meV_per_atom": 78, "cohesive_energy_eV_per_atom": 4.47, "band_gap_eV": 0.0, "states_at_fermi_level_per_eV_per_atom": 0.27, "unenhanced_sommerfeld_coefficient_mJ_per_K2_per_mol_of_atoms": 0.63, "density_g_per_cm3": 7.72, "volume_Å3_per_atom": 19.97, "magnetic_order": "none", "formation_energy_with_spin_orbit_eV_per_atom": -0.532, "band_gap_with_spin_orbit_eV": 0.0, "states_at_fermi_level_with_spin_orbit_per_eV_per_atom": 0.28, "dimensions_of_bonding": 3, "is_polar": false, "nearest_neighbours_Å": {"Ir–Al": 2.47, "Ir–Zn": 2.57, "Ca–Ir": 3.04}, "neighbours": {"Ca": "5 Ir at 3.04 to 3.13 Å, 2 Zn at 3.15 Å, 2 Al at 3.19 Å and 4 Ca (2 at 3.64 and 2 at 3.65 Å)", "Ir": "2 Al at 2.47 Å, 2 Zn at 2.57 Å and 5 Ca at 3.04 to 3.13 Å", "Zn": "4 Ir at 2.57 Å, 2 Al at 2.93 Å, 2 Zn at 2.94 Å and 4 Ca at 3.15 Å [distorted cuboctahedron]", "Al": "4 Ir at 2.47 Å, 2 Zn at 2.93 Å, 2 Al at 2.94 Å and 4 Ca at 3.19 Å [distorted cuboctahedron]"}, "shortest_distances_of_other_pairs_Å": {"Ir–Ir": 3.97}, "lowest_mixture_of_other_formulas": [{"formula": "Ca4Ir3Zn3", "space_group": "Cm", "share_of_atoms": 0.556, "formation_energy_eV_per_atom": -0.494, "structure_is_from": "our own calculations"}, {"formula": "CaIrAl", "space_group": "P4/nmm", "share_of_atoms": 0.333, "formation_energy_eV_per_atom": -0.751, "structure_is_from": "our own calculations"}, {"formula": "IrAl", "space_group": "Pm-3m", "share_of_atoms": 0.111, "formation_energy_eV_per_atom": -1.037, "structure_is_from": "the Materials Project"}], "energy_above_that_mixture_meV_per_atom": 78}, "notes_on_the_results": {"notes": ["No lower state came from starting with parallel spins.", "Its electrons could fill whole bands, but these overlap the next by at least 1.54 eV."]}, "run_times": {"relaxation_and_ground_state": ["The learned potential PET-MAD, first guess at the structure, which DFT may not use (12 atoms): 17 s on 4 vCPUs (AMD EPYC).", "Our DFT code, r²SCAN single point, 4 runs (12 atoms): from 14 s (144 k-points, light settings) to 29 s (144 k-points, spin-polarised, light settings) on 4 vCPUs (Intel Xeon), summing to 85 s.", "Our DFT code, r²SCAN single point (12 atoms, 432 k-points): 6 s on 16 vCPUs (AMD EPYC).", "Our DFT code, r²SCAN relaxation (12 atoms, 160 k-points, 5 steps): 13 s on 16 vCPUs (AMD EPYC).", "Our DFT code, r²SCAN single point with band energies (12 atoms, 200 k-points, bands at 169 k-points): 16 s on 16 vCPUs (AMD EPYC).", "Our DFT code, r²SCAN single point with density of states (12 atoms, 75 k-points, 600-point k-mesh for the density of states): 10 s on 16 vCPUs (AMD EPYC).", "Our DFT code, r²SCAN+SOC single point with density of states (12 atoms, 75 k-points, 600-point k-mesh for the density of states): 27 s on 16 vCPUs (AMD EPYC).", "Together these used 26 vCPU-minutes."]}}